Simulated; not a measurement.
{"formula": "LaSi", "space_group": "Cmcm", "property": "a calculation that gave no result", "of": {"calculation": "the spins' linear response", "settings": {"transition": "Curie", "functional": "r2SCAN"}}, "method": {"name": "the spins' linear response, for the crystal as relaxed in r²SCAN", "program": "dft"}, "caution": "The crystal's structure or ground state is in some doubt; see the notes after the results.", "structure": {"cell": {"a": 4.61, "b": 13.471, "c": 6.648}, "sites": [["La", "4c", 0, 0.0517, 0.25], ["La", "4c", 0, 0.7755, 0.25], ["Si", "8f", 0, 0.409, 0.0638]], "relaxed_in": "r²SCAN", "starting_structure": "a calculated one from the Materials Project"}, "ground_state": {"method": "r²SCAN", "program": "dft", "energy_above_hull_meV_per_atom": 0, "magnetic_order": "ferromagnetic", "kind_of_order_is_decided_in_this_method": false}, "notes_on_the_results": {"notes": ["The calculation in r²SCAN gave no ordering temperature. In this calculation the moments die, so there is nothing to couple.", "The remaining notes are on the crystal's structure and ground state.", "DFT often gives a metal weak moments that the real one lacks, so this one's may not be real."]}, "run_times": {"this_calculation": ["r²SCAN single point (8 atoms, 72 k-points, spin-polarised, light settings): 28 s on 4 vCPUs (AMD EPYC)."]}}